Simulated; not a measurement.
{"formula": "NbCo2Pd", "space_group": "P4/mmm", "property": "plasma frequency and Fermi velocity", "method": {"name": "r²SCAN", "program": "The DFT code and BoltzTraP2 26.3.1", "known_error": "In our tests on 28 metals, its plasma frequencies missed the measured ones by 13% in the median and were mostly too high, most of all in the magnets Fe and FeSn, at 1.7 and 2.6 times the measured."}, "notes": ["BoltzTraP2 interpolated the bands from 343 irreducible k-points. The sums over the Fermi surface are at 300 K, without spin–orbit coupling. The plasma frequency is Drude's, unscreened. All electrons are taken to have one mean free path λ, which isn't calculated. Correlations that make electrons heavier are left out.", "These are the figures of the magnetic order that is given, and can change much with that order.", "The remaining notes are on the crystal's structure and ground state.", "r²SCAN puts the magnetic metals Cr, Fe and Co too low in energy beside many of their compounds, so one that has been made can seem unstable, most of all where that element is among its competing phases.", "r²SCAN can give a metal moments that are too large, or that the real one lacks, and can choose the wrong order."], "values": {"plasma_frequency_eV": 3.51, "rms_fermi_velocity_1e5_m_per_s": 4.55, "resistivity_times_mean_free_path_1e-16_ohm_m2": 20.3, "lowest_plasma_frequency_eV": 3.33, "highest_plasma_frequency_eV": 3.6, "resistivity_times_mean_free_path_along_best_axis_1e-16_ohm_m2": 19.8, "resistivity_times_mean_free_path_along_worst_axis_1e-16_ohm_m2": 21.3, "spin_polarisation_of_current_percent": -31}, "structure": {"cell": {"a": 3.813, "c": 3.589}, "sites": [["Nb", "1a", 0, 0, 0], ["Co", "2e", 0, 0.5, 0.5], ["Pd", "1c", 0.5, 0.5, 0]], "relaxed_in": "r²SCAN", "starting_structure": "a calculated one from the Alexandria database"}, "ground_state": {"method": "r²SCAN", "program": "dft", "energy_above_hull_meV_per_atom": 117, "magnetic_order": "ferromagnetic"}, "notes_on_the_results": {"notes": ["The plasma frequency is 3.60 eV in the ab plane and 3.33 along c, with a root mean square of 3.51.", "The resistivity times λ is 19.8 × 10⁻¹⁶ Ω m² in the ab plane and 21.3 along c, with a harmonic mean of 20.3.", "The mean plasma frequency is 2.06 eV for the majority spin and 2.84 eV for the minority spin, which add in squares. In these sums the two spins have 0.05 and 0.25 states per eV and atom, with root-mean-square velocities of 6.65 and 4.02 × 10⁵ m/s. With one relaxation time, the current's spin polarisation is 31%, in favour of the minority spin."]}, "run_times": {"this_property": ["r²SCAN single point with band energies, 3 runs (4 atoms, 4,312 k-points, spin-polarised): from 7 s (bands at 140 k-points) to 19 s (bands at 320 k-points) on 16 vCPUs, summing to 38 s.", "BoltzTraP2, band interpolation and Boltzmann transport, 2 runs (4 atoms, 10 bands): 17 s (140 irreducible k-points) and 22 s (343 irreducible k-points) on 4 vCPUs (AMD EPYC).", "Together these used 13 vCPU-minutes."]}}